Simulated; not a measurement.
{"formula": "BaLaCuTeS2", "space_group": "Cmcm", "property": "electronic permittivity and Born charges", "method": {"name": "HSE06 perturbation theory, with the ions held, on the structure from r²SCAN+rVV10", "program": "dft", "known_error": "In our tests of HSE06 on 19 crystals without moments, the electronic permittivity was typically 2% from the measured one, and at worst 35% too low."}, "notes": ["The indices and the reflectance, at normal incidence, hold well below the gap and above the vibrations, and the polarisability is by Clausius and Mossotti's relation. A single permittivity is a mean over directions, and the single index and the reflectance follow from the mean electronic permittivity. The principal indices are listed lowest first, and the birefringence is their spread.", "Tensors have x along a and y in the plane of a and b, and a Born tensor is that of the atom at its site's listed position, with a row for each direction of the field.", "The structure's stability wasn't tested in HSE06.", "The values leave out spin–orbit coupling.", "The remaining notes are on the crystal's structure and ground state.", "r²SCAN+rVV10 puts Cu's and Ag's filled d levels too high, so such a compound's gap is typically 0.6 to 1.1 eV too narrow, and can close."], "caution": "Some of these results are doubtful; see the notes after them.", "values": {"electronic_permittivity": 5.7, "refractive_index": 2.39, "principal_refractive_indices": [2.255, 2.425, 2.477], "birefringence": 0.221, "reflectance_below_the_gap": 0.168, "electronic_polarisability_Å3_per_formula_unit": 25.6, "electronic_permittivity_tensor": [[6.13, 0, 0], [0, 5.09, 0], [0, 0, 5.88]], "born_charges_e": [{"site": "Ba", "mean": 2.83, "tensor": [[2.94, 0, 0], [0, 3.59, 0], [0, 0, 1.98]]}, {"site": "La", "mean": 3.88, "tensor": [[4.5, 0, 0], [0, 2.06, -0.03], [0, 0.51, 5.08]]}, {"site": "Cu", "mean": 0.42, "tensor": [[0.55, 0, 0], [0, 0.43, 0], [0, 0, 0.28]]}, {"site": "Te", "mean": -2.18, "tensor": [[-1.86, 0, 0], [0, -1.97, 0], [0, 0, -2.72]]}, {"site": "S", "mean": -2.48, "tensor": [[-3.07, 0, 0], [0, -2.05, 0.41], [0, 0.63, -2.31]]}]}, "structure": {"cell": {"a": 4.226, "b": 14.329, "c": 11.583}, "sites": [["Ba", "4c", 0, 0.2204, 0.25], ["La", "4a", 0, 0, 0], ["Cu", "4c", 0, 0.5228, 0.25], ["Te", "4c", 0, 0.9098, 0.25], ["S", "8f", 0, 0.3813, 0.587]], "relaxed_in": "r²SCAN+rVV10", "starting_structure": "a calculated one from the Open Quantum Materials Database"}, "ground_state": {"method": "r²SCAN+rVV10", "program": "dft", "energy_above_hull_meV_per_atom": 66, "magnetic_order": "none"}, "notes_on_the_results": {"notes": ["Those differ slightly, which adds to the error of any difference between the runs, and can by itself fail a check.", "The field's k-mesh was a little too coarse. So HSE06's response is corrected by two thirds of the change that r²SCAN shows from that mesh to a converged one, since HSE06's electronic permittivity changed by about that share in our tests. Uncorrected, the mean electronic permittivity is 5.61.", "Where the gap without exact exchange is narrow or closed, as it is here, HSE06's electronic permittivity can be far off."]}, "run_times": {"this_property": ["HSE06 single point (12 atoms, 24 k-points): 18 s on 16 vCPUs (AMD EPYC).", "HSE06 DFPT permittivity and Born charges with their ground state (12 atoms, 24 k-points): 22 min on 32 vCPUs (Intel Xeon).", "r²SCAN DFPT permittivity and Born charges with their ground state (12 atoms, 24 k-points): 83 s on 16 vCPUs (Intel Xeon).", "r²SCAN DFPT permittivity and Born charges with their ground state (12 atoms, 80 k-points, 240-point k-mesh for the density and further k-points of its own for the field's response): 93 s on 16 vCPUs (AMD EPYC).", "Together these used 13 vCPU-hours."]}}